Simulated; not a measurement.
{"formula": "TbDyNBrCl2", "space_group": "C2/m", "property": "effective masses", "method": {"name": "r²SCAN+rVV10 without spin–orbit coupling or phonons, as the bare bands' conductivity masses, averaged over each edge's carriers at 300 K", "program": "Our DFT code and BoltzTraP2 26.3.1", "known_error": "We have no test with 4f electrons in the core, and in our tests against HSE06 with spin–orbit coupling, r²SCAN's mean masses were 8% off for the electrons of 12 semiconductors and 13% off for the holes of nine, which were mostly too light."}, "notes": ["A carrier's mass is the harmonic mean over directions.", "The distance to the next band is the least at one k-point, among the states within 0.1 eV of the edge.", "Real 4f levels, which are left out, can lie within the gap, and then take the place of a band edge.", "Values are capped at 50 mₑ. A heavier mass is only rough, and the interpolation's noise can make it far too light.", "Coordinates of k are in the reciprocal axes of the conventional cell.", "The remaining notes are on the crystal's structure and ground state.", "Tb and Dy are calculated as trivalent, with their 4f electrons held in the core, so those moments and levels are left out. Their PAW files are pslibrary's, regenerated with an added f projector that was set by agreement with VASP.", "The gap in r²SCAN+rVV10 is usually too narrow, but the 4f levels that are left out, above all Pr's and Tb's, can really lie inside a wide gap, and make the real one narrower still."], "caution": "The crystal's structure or ground state is in some doubt; see the notes after the results.", "structure": {"cell": {"a": 15.795, "b": 3.833, "c": 10.315, "beta": 118.92}, "sites": [["Tb", "4i", 0.1362, 0, 0.2949], ["Dy", "4i", 0.4136, 0, 0.0496], ["N", "4i", 0.426, 0, 0.8426], ["Br", "4i", 0.0538, 0, 0.7224], ["Cl", "4i", 0.2206, 0, 0.1085], ["Cl", "4i", 0.3338, 0, 0.4797]], "relaxed_in": "r²SCAN+rVV10", "starting_structure": "a calculated one from the Open Quantum Materials Database"}, "values": {"electron_mass_mₑ": 1.1, "electron_masses_by_direction_mₑ": {"along b": 0.75, "along [10−1]": 1.1, "at 24° from the normal to the ab plane": 2.3}, "electron_density_of_states_mass_mₑ": 1.2, "effective_density_of_conduction_states_at_300_K_per_cm3": 3.1e+19, "conduction_bottom_at": "zone-boundary point k = (1, 0, 0)", "distance_to_the_next_conduction_band_eV": 1.49, "hole_mass_mₑ": 2.5, "hole_masses_by_direction_mₑ": {"along b": 0.84, "at 11° from the normal to the ab plane": "over 50", "at 11° from a": "over 50"}, "hole_density_of_states_mass_mₑ": 7.8, "effective_density_of_valence_states_at_300_K_per_cm3": 5.5e+20, "valence_top_at": "zone-boundary point k = (0.5, 0.5, 0)", "distance_to_the_next_valence_band_eV": 0.46}, "ground_state": {"method": "r²SCAN+rVV10", "program": "our DFT code", "energy_above_hull_meV_per_atom": 5, "magnetic_order_without_4f_moments": "none"}, "notes_on_the_results": {"notes": ["Holes, whose edge lies at the zone-boundary point k = (0.5, 0.5, 0): 0.84 mₑ along b, 910 at 11° from the normal to the ab plane and 1500 at 11° from a, with a harmonic mean of 2.52. Their density-of-states mass, with all bands and valleys, is 7.81 mₑ. At the edge's own wavevector, the next band lies 0.65 eV lower. Among the states within 0.1 eV of the edge, that vertical distance falls to about 0.46 eV.", "The remaining notes are on the crystal's structure and ground state.", "The crystal's strongest bonds, judged by their lengths, formed layers before its relaxation, and now form a three-dimensional network."]}, "run_times": {"this_property": ["Our DFT code, r²SCAN+rVV10 single point with band energies, 5 runs (12 atoms, 36 k-points): from 11 s (bands at 64 k-points) to 28 s (bands at 320 k-points) on 16 vCPUs (Intel Xeon), summing to 95 s.", "BoltzTraP2, band interpolation and Boltzmann transport (12 atoms, 3 bands, 569 irreducible k-points): 4 s on 4 vCPUs (AMD EPYC).", "Together these used 26 vCPU-minutes."]}}